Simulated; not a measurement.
{"formula": "Zr4NiSi4", "space_group": "C2/m", "property": "electric field gradients and quadrupole couplings", "method": {"name": "r²SCAN", "program": "our DFT code", "known_error": "In our tests on 74 crystals, 83 quadrupole couplings of various elements lay typically 10% from the measured ones, and within 25% four times in five, though small ones can be far off."}, "notes": ["The gradients are for atoms at rest. Vzz is the tensor's principal value of largest size. A coupling is the size of eQVzz/h, for the isotope's tabulated quadrupole moment Q (Stone, IAEA, INDC(NDS)-0833, 2021). A site's number counts its element's sites in the structure's order.", "The gradient at Ni is less sure than the known error says. In our repeats of gradients over 0.3 × 10²¹ V/m² that passed our other checks, our DFT code's and VASP's sizes differed by over a quarter at 17 of 48 sites of Ni and 12 of 44 of Ir, against 4% of all others."], "caution": "Some of these results are doubtful; see the notes after them.", "structure": {"cell": {"a": 9.854, "b": 3.734, "c": 8.625, "beta": 108.74}, "sites": [["Zr", "4i", 0.1101, 0, 0.3801], ["Zr", "4i", 0.2433, 0, 0.8447], ["Ni", "2a", 0, 0, 0], ["Si", "4i", 0.3898, 0, 0.3847], ["Si", "4i", 0.4674, 0, 0.1418]], "relaxed_in": "r²SCAN", "starting_structure": "a calculated one from the Open Quantum Materials Database"}, "values": {"sites": {"Zr1": {"Vzz_1e21_V_per_m2": -1.96, "asymmetry": 0.04, "isotope": "91Zr", "quadrupole_coupling_size_MHz": 8.32, "highest_NQR_line_MHz": 2.5}, "Zr2": {"Vzz_1e21_V_per_m2": -1.11, "asymmetry": 0.06, "isotope": "91Zr", "quadrupole_coupling_size_MHz": 4.71, "highest_NQR_line_MHz": 1.41}, "Ni": {"Vzz_1e21_V_per_m2": -3.86, "asymmetry": 0.71, "Vzz_axis": "at 87° to its shortest bond (to Si)", "isotope": "61Ni", "quadrupole_coupling_size_MHz": 15.1, "highest_NQR_line_MHz": 8.17}, "Si1": {"Vzz_1e21_V_per_m2": -1.88, "asymmetry": 0.41}, "Si2": {"Vzz_1e21_V_per_m2": 4.07, "asymmetry": 0.06}}}, "ground_state": {"method": "r²SCAN", "program": "our DFT code", "energy_above_hull_meV_per_atom": 7, "magnetic_order": "none"}, "notes_on_the_results": {"notes": ["By Löwdin's projections, Ni's d orbitals hold 8.84 electrons, and dxy + dx²−y² − (dxz + dyz)/2 − dz² is −0.13, with z along the axis of Vzz. These counts move charge from anions to cations, so they compare only between sites with like neighbours, and to about 0.03 electron. A positive imbalance makes Vzz more positive, but uneven p orbitals, which aren't counted, often outweigh it.", "At Zr1, Zr2, Si1 and Si2, a coarser mesh of k-points may change the gradient by up to a quarter, or by 0.04 × 10²¹ V/m² where it is small."]}, "run_times": {"this_property": ["Our DFT code, r²SCAN single point with electric field gradients, 2 runs (9 atoms): 17 s (1,440 k-points) and 28 s (2,880 k-points) on 16 vCPUs (AMD EPYC).", "Our DFT code, r²SCAN single point (9 atoms, 675 k-points): 15 s on 16 vCPUs (AMD EPYC).", "Together these used 16 vCPU-minutes."]}}